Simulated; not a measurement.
{"formula": "La2Ga7Al", "space_group": "P-4m2", "property": "orbital make-up of the electronic states", "method": {"name": "r²SCAN, with Löwdin's projections of the states", "program": "our DFT code", "known_error": "In our tests on 61 crystals, our DFT code and VASP agreed within 0.05 eV on a centre and 1 point on a share nine times in ten, but another choice of orbitals often changes a share by 10 to 60% of itself, and typically moves a centre by 0.1 eV, or by 0.3 for an early metal's d and 0.7 for a metal's p."}, "notes": ["Our DFT code projects the states on free atoms' orbitals, made orthogonal by Löwdin's method, and our own script averages over energy, so counts and shares are approximate.", "A shell's centre is the mean energy of the middle 80% of its filled states, over all its element's atoms, and its marks are the means around their 10% and 90% points. Its count includes its share of the bonds, so a formally empty shell has one too.", "Energies are from the Fermi level, and states are counted down to −12 eV, or −17 for La 5d, Ga 4s, Ga 4p and Al 3p. A shell may have gaps between its marks, so its centre is a mean and needn't be a level. Weight in a distant band can pull a mark far out, and the centre too.", "Densities of states are of both spins, and are converged to about 5%, except beside narrow peaks and in dips. Those at the Fermi level are averaged over about 0.1 eV, so beside a steep edge they take in its tail.", "The rest of the states lies in shells that aren't named, such as most elements' outer s, or in no orbital, as between the atoms. Most metals' empty p shells aren't projected on, so their neighbours' counts and shares take in part of that weight.", "The d shell of La is wide enough to take in part of the neighbours' states, so its weight in the filled states and at the Fermi level can be too high.", "The f shell of La is empty in the free atom, so its count is mixed in from other states, and its weight in the filled states and at the Fermi level depends much on the projection."], "values": {"filled_shells": {"La 5d": {"electrons_per_atom": 2.1, "centre_eV": -2.95, "lower_mark_eV": -7.8, "upper_mark_eV": -0.5}, "La 4f": {"electrons_per_atom": 0.2, "centre_eV": -1.52, "lower_mark_eV": -4.9, "upper_mark_eV": -0.2}, "Ga 4s": {"electrons_per_atom": 1.0, "centre_eV": -7.16, "lower_mark_eV": -10.3, "upper_mark_eV": -2.6}, "Ga 4p": {"electrons_per_atom": 2.1, "centre_eV": -3.86, "lower_mark_eV": -8.5, "upper_mark_eV": -1.1}, "Al 3p": {"electrons_per_atom": 1.9, "centre_eV": -4.06, "lower_mark_eV": -9.1, "upper_mark_eV": -1.1}}, "states_at_the_fermi_level_per_eV_per_atom": 0.36, "mean_states_per_eV_per_atom_in_ranges_from_the_fermi_level": {"−1.5 to 0 eV": 0.27, "−0.3 to 0 eV": 0.31, "0 to 0.3 eV": 0.48, "0 to 1.5 eV": 0.81}, "shares_at_the_fermi_level_percent": {"La 5d": 36, "Ga 4p": 30, "Ga 4s": 15, "La 4f": 8, "Al 3p": 5, "the rest": 6}, "states_at_the_fermi_level_per_eV_per_atom_of_its_element": {"La 5d": 0.65, "La 4f": 0.15, "Ga 4s": 0.077, "Ga 4p": 0.16, "Al 3p": 0.17}}, "structure": {"cell": {"a": 4.448, "c": 10.319}, "sites": [["La", "2g", 0, 0.5, 0.2476], ["Ga", "1a", 0, 0, 0], ["Ga", "1b", 0.5, 0.5, 0], ["Ga", "1c", 0.5, 0.5, 0.5], ["Ga", "2g", 0, 0.5, 0.6306], ["Ga", "2g", 0, 0.5, 0.8714], ["Al", "1d", 0, 0, 0.5]], "relaxed_in": "r²SCAN", "starting_structure": "a calculated one from the Alexandria database"}, "ground_state": {"method": "r²SCAN", "program": "our DFT code", "energy_above_hull_meV_per_atom": 15, "magnetic_order": "none"}, "notes_on_the_results": {"notes": ["Within 1.5 eV of the Fermi level the density of states, per eV and atom and averaged over about 0.1 eV, is highest (2.21) at the upper end of that range. Within 1.5 eV of the Fermi level it is lowest (0.21) at −1.05 eV."]}, "run_times": {"this_property": ["Our DFT code, r²SCAN single point with density of states (10 atoms, 256 k-points, 1,575-point k-mesh for the density of states): 34 s on 16 vCPUs (AMD EPYC)."]}}